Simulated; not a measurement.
{"formula": "CaMgTi2O6", "space_group": "C2/c", "property": "orbital make-up of the electronic states", "method": {"name": "r²SCAN, with Löwdin's projections of the states", "program": "our DFT code", "known_error": "In our tests on 61 crystals, our DFT code and VASP agreed within 0.05 eV on a centre and 1 point on a share nine times in ten, but another choice of orbitals often changes a share by 10 to 60% of itself, and typically moves a centre by 0.1 eV, or by 0.3 for an early metal's d and 0.7 for a metal's p."}, "notes": ["Our DFT code projects the states on free atoms' orbitals, made orthogonal by Löwdin's method, and our own script averages over energy, so counts and shares are approximate.", "A shell's centre is the mean energy of the middle 80% of its filled states, over all its element's atoms, and its marks are the means around their 10% and 90% points. Its count includes its share of the bonds, so a formally empty shell has one too.", "What a shell has below the lowest energy that is counted, as in the 2s bands of N, O and F, is left out, so its count can be short.", "Energies are from the valence-band top, and states are counted down to −12 eV. A shell may have gaps between its marks, so its centre is a mean and needn't be a level. Weight in a distant band can pull a mark far out, and the centre too.", "The shares of the highest filled and the lowest empty state are means over any states that are degenerate with them. Those within 0.3 eV can differ, since a flatter band nearby can outweigh that state.", "The rest of the states lies in shells that aren't named, such as most elements' outer s, or in no orbital, as between the atoms. Most metals' empty p shells aren't projected on, so their neighbours' counts and shares take in part of that weight.", "The empty d shell of Ca is projected on for the shares, and not for the counts.", "The d shell of Ca is wide enough to take in part of the neighbours' states, so its weight in the filled states can be too high.", "The remaining notes are on the crystal's structure and ground state.", "In a wide-gap oxide of Ti, V, Nb, Ta, Mo or W, the gap in r²SCAN is typically 0 to 15% below the measured edge of absorption, by our tests."], "structure": {"cell": {"a": 9.276, "b": 10.611, "c": 6.157, "beta": 114.93}, "sites": [["Ca", "4e", 0, 0.103, 0.25], ["Mg", "4e", 0, 0.8011, 0.25], ["Ti", "8f", 0.1515, 0.4192, 0.1875], ["O", "8f", 0.1039, 0.2624, 0.0785], ["O", "8f", 0.1171, 0.4524, 0.4616], ["O", "8f", 0.1324, 0.0757, 0.6753]], "relaxed_in": "r²SCAN", "starting_structure": "a calculated one from the Alexandria database"}, "values": {"filled_shells": {"Ti 3d": {"electrons_per_atom": 2.0, "centre_eV": -2.54, "lower_mark_eV": -3.6, "upper_mark_eV": -1.2}, "O 2p": {"electrons_per_atom": 5.1, "centre_eV": -1.73, "lower_mark_eV": -3.3, "upper_mark_eV": -0.3}}, "shares_within_0.3_eV_of_the_valence_band_top_percent": {"O 2p": 95, "Ti 3d": 2, "Ca 3d": 1, "the rest": 2}, "shares_within_0.3_eV_of_the_conduction_band_bottom_percent": {"Ti 3d": 83, "O 2p": 13, "Ca 3d": 2, "the rest": 3}, "shares_of_the_highest_filled_state_percent": {"O 2p": 97, "Ti 3d": 1, "Ca 3d": 1, "the rest": 1}, "shares_of_the_lowest_empty_state_percent": {"Ti 3d": 84, "O 2p": 11, "Ca 3d": 3, "the rest": 3}}, "ground_state": {"method": "r²SCAN", "program": "our DFT code", "energy_above_hull_meV_per_atom": 91, "magnetic_order": "none"}, "run_times": {"this_property": ["Our DFT code, r²SCAN single point with density of states, 2 runs (20 atoms, 80 k-points, 810-point k-mesh for the density of states): 36 to 42 s each on 16 vCPUs (AMD EPYC).", "Of these, the runs added for the analysis of the shells (methods run: r²SCAN) used 9.6 vCPU-minutes.", "Of these, the runs added for the analysis of the band edges (methods run: r²SCAN) used 11 vCPU-minutes.", "A calculation may also rest on runs that weren't added for it."]}}